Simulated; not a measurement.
{"formula": "SrSnTe2", "space_group": "P4/mmm", "property": "orbital make-up of the electronic states", "method": {"name": "r²SCAN+rVV10, with Löwdin's projections of the states", "program": "our DFT code", "known_error": "In our tests on 61 crystals, our DFT code and VASP agreed within 0.05 eV on a centre and 1 point on a share nine times in ten, but another choice of orbitals often changes a share by 10 to 60% of itself, and typically moves a centre by 0.1 eV, or by 0.3 for an early metal's d and 0.7 for a metal's p."}, "notes": ["Our DFT code projects the states on free atoms' orbitals, made orthogonal by Löwdin's method, and our own script averages over energy, so counts and shares are approximate.", "A shell's centre is the mean energy of the middle 80% of its filled states, over all its element's atoms, and its marks are the means around their 10% and 90% points. Its count includes its share of the bonds, so a formally empty shell has one too.", "Energies are from the valence-band top, and states are counted down to −17 eV. A shell may have gaps between its marks, so its centre is a mean and needn't be a level. Weight in a distant band can pull a mark far out, and the centre too.", "The shares of the highest filled and the lowest empty state are means over any states that are degenerate with them. Those within 0.3 eV can differ, since a flatter band nearby can outweigh that state.", "The rest of the states lies in shells that aren't named, such as most elements' outer s, or in no orbital, as between the atoms. Most metals' empty p shells aren't projected on, so their neighbours' counts and shares take in part of that weight.", "The empty d shell of Sr is projected on for the shares, and not for the counts.", "The d shell of Sr is wide enough to take in part of the neighbours' states, so its weight in the filled states can be too high.", "These states are calculated without spin–orbit coupling, which would split Sn 5p and Te 5p, and could mix or swap the make-up of the band edges.", "The remaining notes are on the crystal's structure and ground state.", "The ground state's two gaps alone don't show whether spin–orbit coupling has inverted the bands.", "Without spin–orbit coupling, a narrow gap in r²SCAN+rVV10 of a compound of Sb, Te, Hg or Tl can be too wide as well as too narrow.", "With spin–orbit coupling a gap in r²SCAN+rVV10 is usually too narrow, unless the bands are inverted, so it needn't be nearer the real one than the gap without."], "values": {"filled_shells": {"Sn 5s": {"electrons_per_atom": 1.9, "centre_eV": -6.3, "lower_mark_eV": -8.8, "upper_mark_eV": -1.2}, "Sn 5p": {"electrons_per_atom": 1.9, "centre_eV": null, "lower_mark_eV": null, "upper_mark_eV": -1.4}, "Te 5s": {"electrons_per_atom": 1.8, "centre_eV": -10.95, "lower_mark_eV": -11.4, "upper_mark_eV": -9.3}, "Te 5p": {"electrons_per_atom": 4.9, "centre_eV": -2.33, "lower_mark_eV": -4.2, "upper_mark_eV": -1.2}}, "shares_within_0.3_eV_of_the_valence_band_top_percent": {"Te 5p": 45, "Sn 5s": 31, "Sr 4d": 11, "Sn 5p": 10, "Te 5s": 1, "the rest": 2}, "shares_within_0.3_eV_of_the_conduction_band_bottom_percent": {"Sn 5p": 80, "Te 5s": 11, "Te 5p": 5, "the rest": 4}, "shares_of_the_highest_filled_state_percent": {"Te 5p": 43, "Sn 5s": 39, "Sr 4d": 17, "the rest": 1}, "shares_of_the_lowest_empty_state_percent": {"Sn 5p": 80, "Te 5s": 16, "the rest": 4}}, "structure": {"cell": {"a": 4.605, "c": 6.525}, "sites": [["Sr", "1a", 0, 0, 0], ["Sn", "1d", 0.5, 0.5, 0.5], ["Te", "1b", 0, 0, 0.5], ["Te", "1c", 0.5, 0.5, 0]], "relaxed_in": "r²SCAN+rVV10", "starting_structure": "a calculated one from the Open Quantum Materials Database"}, "ground_state": {"method": "r²SCAN+rVV10", "program": "our DFT code", "energy_above_hull_meV_per_atom": 32, "magnetic_order": "none"}, "notes_on_the_results": {"notes": ["Part of Sn 5p lies far down, among the s bands, which pull its lower mark down to −9.5 eV, and can pull its centre too, which comes out at −3.47 eV, so neither is given as a value."]}, "run_times": {"this_property": ["Our DFT code, r²SCAN+rVV10 single point with density of states, 2 runs (4 atoms, 245 k-points, 1,296-point k-mesh for the density of states): 19 to 23 s each on 4 vCPUs (AMD EPYC).", "Of these, the runs added for the analysis of the shells (methods run: r²SCAN+rVV10) used 92 vCPU-seconds.", "Of these, the runs added for the analysis of the band edges (methods run: r²SCAN+rVV10) used 76 vCPU-seconds.", "A calculation may also rest on runs that weren't added for it."]}}